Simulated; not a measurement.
{"property": "capture of carriers at a defect's level", "host": "silicon", "formula": "Si", "space_group": "Fd-3m", "defect": "S on a site of Si next to an interstitial Cl", "symbol": "S_Si–Cl_i", "level": "(+1/0)", "series": ["Capture at the levels of S_Si–Cl_i in silicon", "Capture at the (+1/0) level of S_Si in silicon, alone and with a neighbouring defect", "Capture at the (+1/0) level of Cl_i in silicon, alone and with a neighbouring defect"], "method": "Every value is calculated by DFT, and not measured, in our plane-wave PAW DFT code. Each is under its method's name: the screened hybrid HSE06; DD-r²SCAN, which is r²SCAN with a share of 1/ε∞ = 0.089 of unscreened exact exchange; the middle-range hybrid HISS; or plain r²SCAN, whose gap is too narrow. The cell has 216 sites, on r²SCAN's lattice, with a shifted 2×2×2 k-mesh and smooth cutoffs centred on 390 eV (HSE06 and HISS) and 360 eV (DD-r²SCAN and r²SCAN). Each charge's start came from a search of many sites, shapes and spins in r²SCAN and HSE06, on an earlier build. HSE06 relaxed those starts. To find two states that a downhill path joins, one charge's structure is then given the other charge and relaxed. Each method relaxed both states at those spins, and followed each along the line through the minima, with closed shells kept unpolarised. Lower electronic states were searched for at both minima's structures, and not at the other points. The points take a looser SCF tolerance than the default, which moved a test's energy by under 0.2 meV. Where the carrier leaves its orbital on the defect, the difference of the two curves is extended as a straight line. Levels have Kumagai and Oba's correction (Phys. Rev. B 89, 195205), and count from that method's own band edges. Cross-sections follow Alkauskas, Yan and Van de Walle (Phys. Rev. B 90, 075202), on each method's anharmonic curves. All take HSE06's electron–phonon coupling with the bands within 26 meV of the edge, uncorrected for the cell's charge, and a point charge's Sommerfeld factor at HSE06's harmonic mean mass. That analysis is by our own code. There is no spin–orbit coupling, dispersion term, vibrational entropy or narrowing of the gap by vibrations.", "lab_check": {"result": "This kind missed most of the marks that were set before it was compared with measurements. Only its levels passed. The figures are HSE06's, mostly for Si, Ge and GaN, and no gate oxide or silicon nitride was checked.", "levels": "Passed in HSE06 and DD-r²SCAN, and missed in the other two. 55 of 57 were found, and missed by 0.13 eV on average (10% of the gap), and by up to 0.67. DD-r²SCAN's missed by 0.13, HISS's by 0.18 and r²SCAN's by 0.28. Differences within a host missed by 0.14 eV, which is 90% of their mean size, though those over 0.2 eV had the right sign in 93% of pairs. The only three in oxides (Ga₂O₃ and ZnO) were all about 0.4 eV too shallow (34 to 71% of their depth). HSE06's gaps of GaN and AlN are 8% too narrow, and the other hybrids' 5 to 16% too wide. Oxides' gaps may be further off.", "relaxation_energies": "Missed. 20 were too large by 0.17 eV on average (53% of the measured mean), as an offset and not a factor, and the other hybrids' were larger still. In GaN about 0.07 eV of that comes from how the measured ones are defined. Changes within a host were good to 28%, and those over 0.1 eV had the right sign in 96% of pairs. Ten phonon energies were 37% too low, largely as they leave out the ions beyond the cell.", "light": "Missed. All 16 energies were too low, by 0.45 eV on average (17%; DD-r²SCAN's missed by 12% and HISS's by 11%) and by up to 1.3 in ZnO, though changes over 0.2 eV within a host all had the right sign. Ten widths in GaN were within 11% on average, but their order was unreliable.", "cross_sections": "Missed badly. 30 of 44 got a value. The 16 that release under three times their relaxation energy were off by a median factor of 10, and by up to 10⁵. The other 14 were off by a median factor of about 6,000, and by up to 10¹⁰ or more, nearly all too low, as were all 7 at attractive centres.", "barriers": "Missed. The cross-sections' own had a value for only 11, which missed by 0.02 eV on average, or as much as their size. Of the 16 classical barriers on the curves, 8 were under 0.1 eV, and the rest were 0.12 to 2.3 eV. So a high barrier or a small cross-section here doesn't show that the real capture is slow."}, "known_error": "A random sample, of 69 levels of 25 defects, was repeated in HSE06 in a cell about twice as large, at one k-point. In gaps over 2 eV the levels moved by 0.3% of the gap on average, the relaxation energies by 1.5% of their mean and the barriers by 5% of theirs. In narrower gaps those were 1.3%, 7% and 27%, the last mostly in a few cases. Cross-sections typically moved under twofold, but at worst by over 10⁵ (in Ge). By the later, fuller set of those repeats, about one in nine distances between the minima, and one in seven Huang–Rhys factors, moved by 10% or more. Searching 26 crossings in all coordinates changed their barriers by about 20% of their mean, and lowered 5 by over 0.1 eV. In a small cell, VASP's HSE06 repeated 172 sums of the two relaxation energies to 0.3% of their mean in the wider gaps, and to 0.5% in the narrower. In one more it ended in another electronic state, and was 55% higher. A barrier that rests on an extended curve is rough. Searching 61 defects again, with three times the random moves, found a lower state at 7 of their 183 stable charges (4%).", "definitions": "Q is the mass-weighted distance along the straight line from the higher charge's minimum (x = 0) to the lower's (x = 1). A charge's relaxation energy is its energy at the other's structure above its own minimum. Its phonon energy is from the cell's curvature along Q about that minimum, and its Huang–Rhys factor counts the phonons in its relaxation. A barrier on the curves is the least classical energy at which the two states meet, with the carrier at its band's edge. Tunnelling or a crossing off the line can make a real activation energy far lower, and a repulsive centre's field adds to it. Marcus's is (released − λ)²/4λ, for the mean relaxation energy λ, where the two are within twofold. A capture is inverted if it releases more than the final charge's relaxation energy. Light's energies are vertical ones, between the level and that band's edge. They're given where they lie in the gap and both charges keep the carrier on the defect, and don't show that it glows. A width is at half height, for a Gaussian. It takes one vibration along the line for all those in the cell, and so is narrower than they would give wherever soft and stiff ones both take part. A cross-section is for direct capture by many phonons alone, into one final structure, and is the coefficient over √(3kT/m), with the density-of-states mass. It leaves out capture through excited or hydrogen-like states, other vibrations, Auger capture and light, so a real one can be far larger. The carrier is taken to be in its band, though many oxides trap holes by themselves. A host's atom between the sites, with an empty site beside it, has sometimes just swung aside by about 1 Å, with its bonds whole. A small v is a vacancy.", "notes_with_values_in_HSE06_unless_they_name_another_method": ["Some of these results are doubtful; see the notes after them."], "band_gap_eV": {"HSE06": 1.14, "DD-r²SCAN": 1.15, "HISS": 1.42, "r²SCAN": 0.77}, "level_above_valence_band_eV": {"HSE06": 0.98, "DD-r²SCAN": 0.87, "HISS": 1.16, "r²SCAN": 0.65}, "distance_between_the_minima_u½Å": {"HSE06": 6.85, "DD-r²SCAN": 7.26, "HISS": 6.87, "r²SCAN": 7.24}, "longest_move_of_an_atom_Å": {"HSE06": 0.77, "DD-r²SCAN": 0.84, "HISS": 0.76, "r²SCAN": 0.84}, "states": [{"charge": 1, "net_spin_μB": 0, "structure_in_HSE06": "One S lies between the sites, with 6 Si at 2.30 to 2.95 Å and 1 Cl at 2.63 Å. One Cl lies between the sites, with 1 Si at 2.05 Å and 1 S at 2.63 Å. A 4-fold site of Si is empty, 1.50 Å from the S and 1.15 Å from the Cl. Those two atoms are 2.63 Å apart.", "relaxation_energy_eV": {"HSE06": 0.45, "DD-r²SCAN": 0.43, "HISS": 0.46, "r²SCAN": 0.4}, "phonon_energy_meV": {"HSE06": 22, "DD-r²SCAN": 22, "HISS": 24, "r²SCAN": 21}, "Huang_Rhys_factor": {"HSE06": 20.0, "DD-r²SCAN": 20.0, "HISS": 20.0, "r²SCAN": 19.0}}, {"charge": 0, "net_spin_μB": 1, "structure_in_HSE06": "One S lies between the sites, with 2 Si at 2.17 Å and 1 Cl at 2.77 Å. One Cl lies between the sites, with 1 Si at 2.09 Å. A 4-fold site of Si is empty, 1.51 Å from the S and 1.31 Å from the Cl. Those two atoms are 2.77 Å apart.", "relaxation_is_a_rough_one_from_an_extended_curve_in": "HSE06, DD-r²SCAN, HISS and r²SCAN", "relaxation_energy_eV": {"HSE06": 0.25, "DD-r²SCAN": 0.24, "HISS": 0.34, "r²SCAN": 0.17}, "phonon_energy_meV": {"HSE06": 12, "DD-r²SCAN": 12, "HISS": 13, "r²SCAN": 12}, "Huang_Rhys_factor": {"HSE06": 21.0, "DD-r²SCAN": 19.0, "HISS": 26.0, "r²SCAN": 14.0}}], "electron_capture": {"reaction": "S_Si–Cl_i(+1) + e⁻ → S_Si–Cl_i(0)", "centre": "attractive", "energy_released_eV": {"HSE06": 0.16, "DD-r²SCAN": 0.28, "HISS": 0.27, "r²SCAN": 0.12}, "barrier_rests_on_an_extended_curve_in": "HSE06, DD-r²SCAN, HISS and r²SCAN", "barrier_on_the_curves_eV": {"HSE06": 0.02, "DD-r²SCAN": 0.01, "HISS": 0.02, "r²SCAN": 0.02}, "Marcus's_barrier_eV": {"HSE06": 0.03, "DD-r²SCAN": 0.0, "HISS": 0.01}, "absorbed_light_that_frees_the_carrier_eV": {"HSE06": 0.61, "DD-r²SCAN": 0.71, "HISS": 0.73, "r²SCAN": 0.52}, "direct_multiphonon_cross_section_at_300_K_cm²": {"HSE06": 7e-14, "HISS": 9e-14}, "its_range_among_the_hybrids_in_decades": 0.1, "in_HSE06": {"coupling_eV_per_u½Å": 0.0072, "coupling_taken_at": "S_Si–Cl_i(0)", "Sommerfeld_factor_at_300_K": 7.4, "coefficient_at_300_K_cm³_per_s": 1.4e-06, "cross_section_cm²": {"150 K": 7.9e-14, "450 K": 5.3e-14}, "its_activation_energy_near_300_K_eV": -0.01}}, "hole_capture": {"reaction": "S_Si–Cl_i(0) + h⁺ → S_Si–Cl_i(+1)", "centre": "neutral", "energy_released_eV": {"HSE06": 0.98, "DD-r²SCAN": 0.87, "HISS": 1.16, "r²SCAN": 0.65}, "barrier_on_the_curves_eV": {"HSE06": "not found, as too few points count", "DD-r²SCAN": "not found, as the level stops moving", "HISS": "not found, as the level stops moving", "r²SCAN": "not found, as the level stops moving"}, "Marcus's_barrier_eV": {"HSE06": 0.29, "DD-r²SCAN": 0.21, "HISS": 0.35}, "emitted_light_eV": {"HSE06": 0.53, "DD-r²SCAN": 0.44, "HISS": 0.69, "r²SCAN": 0.25}, "its_width_at_0_K_eV": {"HSE06": 0.05, "DD-r²SCAN": 0.04, "HISS": 0.05, "r²SCAN": 0.04}, "no_cross_section": "The curves give none."}, "agreement_between_methods": {"the_level_lies": {"in the gap's upper half": "HSE06, DD-r²SCAN, HISS and r²SCAN"}, "the_electron's_capture_is": {"not inverted": "HSE06, HISS and r²SCAN", "inverted": "DD-r²SCAN"}, "the_hole's_capture_is": {"inverted": "HSE06, DD-r²SCAN, HISS and r²SCAN"}, "range_of_λ_among_the_hybrids_as_percent_of_its_mean": 19}, "atoms_in_HSE06": {"orbital_that_takes_the_carrier": "By Löwdin's projections at x = 0.43 and one k-point, which can make like atoms differ, it has 38% on Si3 (mostly p) and 8% on S1 (mostly p), and 11% on the half of the atoms that is furthest from the defect.", "bonds_and_near_distances_that_change_most_Å_from_+1_to_0": ["Si3–S1 2.329 → 3.296", "Si4–S1 2.329 → 2.174", "Si2–S1 2.295 → 2.174", "Si8–Si3 2.381 → 2.310", "Si9–Si3 2.378 → 2.311", "Si10–Si8 2.388 → 2.339"], "columns": "atom | place at x = 0, in Å from the defect's middle | move to x = 1, in Å | moments at x = 0 and 1, in μB", "nearest_atoms": ["Cl1 | 0.80 0.80 0.55 | -0.54 0.52 -0.19 | 0.00 0.04", "S1 | -0.84 -0.84 -0.69 | 0.26 -0.35 0.21 | 0.00 0.03", "Si1 | 1.86 1.86 1.94 | -0.17 -0.08 -0.14 | 0.00 0.04", "Si2 | -1.47 -1.47 1.42 | 0.07 -0.07 0.08 | 0.00 0.01", "Si3 | -1.47 1.30 -1.36 | -0.21 0.42 -0.22 | 0.00 0.39", "Si4 | 1.30 -1.47 -1.36 | 0.10 -0.07 0.07 | 0.00 0.01", "Si5 | -2.82 -2.82 0.10 | 0.04 -0.02 0.04 | 0.00 0.00", "Si6 | -2.83 -0.02 -2.72 | 0.09 -0.02 0.09 | 0.00 0.03", "Si7 | -0.02 -2.83 -2.72 | 0.06 -0.02 0.04 | 0.00 0.00", "Si8 | 0.07 2.70 -2.53 | -0.01 0.13 -0.09 | 0.00 0.03", "Si9 | -2.64 2.70 0.17 | -0.08 0.13 -0.01 | 0.00 0.03", "Si10 | -1.32 4.08 -3.90 | 0.00 0.08 -0.07 | 0.00 0.03"]}, "curves_in_HSE06": {"columns": "x | Q in u½Å | the cell's energy in eV above its own minimum, of S_Si–Cl_i(+1) | of S_Si–Cl_i(0). Brackets mark a point that the curve leaves out, as one charge's electrons are changing their state there or before it, and a dash one that wasn't obtained.", "points": ["-0.60 | -4.12 | 2.679 | –", "-0.49 | -3.35 | 1.459 | (1.556)", "-0.36 | -2.46 | 0.622 | (0.739)", "-0.29 | -2.00 | 0.364 | (0.485)", "0.00 | 0.00 | 0.000 | (0.111)", "0.14 | 0.98 | 0.039 | (0.121)", "0.29 | 1.96 | 0.119 | (0.134)", "0.43 | 2.94 | 0.206 | 0.119", "0.57 | 3.91 | 0.284 | 0.085", "0.71 | 4.89 | 0.349 | 0.046", "0.86 | 5.87 | 0.401 | 0.014", "1.00 | 6.85 | 0.449 | 0.000", "1.39 | 9.50 | 0.701 | 0.164", "1.71 | 11.72 | 1.250 | 0.654", "2.00 | 13.67 | 2.061 | 1.407", "2.31 | 15.83 | (3.299) | 2.583"]}, "host_crystal": {"primitive_cell_Å": ["0.0000 2.7221 -2.7221", "-2.7221 -2.7221 0.0000", "0.0000 2.7221 2.7221"], "supercell_matrix": [[-3, -6, -3], [-3, 0, 3], [-3, 0, -3]], "nearest_image_Å": 16.3, "means_over_directions_in_HSE06": {"optical_permittivity": 11.22, "static_permittivity": 11.2}, "masses_of_one_band_and_valley_in_HSE06": {"electron": {"density_of_states": 0.32, "harmonic_mean": 0.26}, "hole": {"density_of_states": 0.57, "harmonic_mean": 0.22}}}, "notes_on_the_results": {"notes_with_values_in_HSE06_unless_they_name_another_method": ["In S_Si–Cl_i(+1), S has left its site.", "In S_Si–Cl_i(0), S has left its site.", "When the lowest S_Si–Cl_i(+1) was given an electron, it relaxed to a state 0.09 eV above the lowest S_Si–Cl_i(0).", "In HSE06 the curves leave out one or more points at or between the minima, from where the energy or slope breaks from their trend, so barriers beyond that are less sure.", "In HSE06, DD-r²SCAN, HISS and r²SCAN an atom moves by over 0.6 Å, so one straight vibration describes the change only roughly.", "In DD-r²SCAN and r²SCAN an atom ended over 0.25 Å from its start, so the values are for another structure than HSE06's.", "In DD-r²SCAN, HISS and r²SCAN the level stops moving along the line before it reaches the valence band. An excited state, which an extended curve may follow, or other motions could still take it there, so this doesn't show that holes are captured slowly."]}, "run_times": ["HSE06 relaxation and search for lower electronic states in our DFT code, 4 runs (217 atoms): 36 to 65 s each on one H100.", "HSE06 in our DFT code: both charges' relaxations, the points of both curves, and the searches for lower electronic states (217 atoms): 469 s on one H100.", "HSE06 relaxation of the perfect supercell, and band edges in the primitive cell, in our DFT code (216 atoms): 16 s on one H200.", "HSE06 electron–phonon couplings with the band edges in our DFT code (217 atoms): 345 s on one H100.", "DD-r²SCAN in our DFT code: both charges' relaxations, the points of both curves, and the searches for lower electronic states (217 atoms): 568 s on one H100.", "DD-r²SCAN relaxation of the perfect supercell, and band edges in the primitive cell, in our DFT code (216 atoms): 19 s on one H200.", "HISS in our DFT code: both charges' relaxations, the points of both curves, and the searches for lower electronic states (217 atoms): 498 s on one H100.", "HISS relaxation of the perfect supercell, and band edges in the primitive cell, in our DFT code (216 atoms): 29 s on one H200.", "r²SCAN in our DFT code: both charges' relaxations, the points of both curves, and the searches for lower electronic states (217 atoms): 3,175 s on 32 vCPUs (Intel Xeon).", "r²SCAN relaxation of the perfect supercell, and band edges in the primitive cell, in our DFT code (216 atoms): 34 s on 32 vCPUs (AMD EPYC)."]}